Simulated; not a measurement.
{"material": "amorphous Zn₅₆In₂₄Si₂₀ oxide", "family": "amorphous oxide semiconductors", "design": {"base": "Zn", "second": "Si", "second_percent": 20, "third": "In", "third_percent": 24, "fourth": null, "fourth_percent": 0}, "nominal_atomic_percent": {"In": 10.34, "O": 56.9, "Si": 8.62, "Zn": 24.14}, "method": "One cell of this glass, which learned potentials quenched from the melt and DFT then relaxed. One cell's values scatter about the glass's. Springs kept the hot anions from pairing. So fast a quench leaves more disorder than a real glass has, and the composition may really crystallise or unmix. VASP then calculated the cells in r²SCAN+rVV10 at one k-point, without spin. A cell counts as relaxed if no force is over 0.15 eV/Å. A learned potential proposes how the ions follow a strain or a field, and directions in which it slides are pinned. That can leave one cell's modulus a fifth too high. The moduli are Voigt's averages, an upper bound. Neighbours are counted within 1.32 times the cation's usual distance to its three nearest anions, and their means are over the cations. The mean bond length averages each kind of bond's median. The formation energy is from the elements' crystals and molecules, whose runs had their own cutoff and k-meshes, with no correction. The electrons' responses are plain r²SCAN's. The spectrum is of independent electrons on a finer mesh, with the empty bands raised by HSE06's shift. Tauc's line is fitted where α is 30,000 to 200,000 per cm, and no gap is given where it ends well below the cells' lowest transitions. The index is at 633 nm, from ε∞ in a finite field, with that spectrum's dispersion.", "check_against_measurements": {"summary": "Against measurements on dense films and bulk glasses of oxides and oxynitrides, this method's mean error, and its root-mean-square error in a change, were: density 1% low and 5% (45 cases); Young's modulus 18% low and 21% (29 cases); index 1% high and 3% (34 cases); dielectric constant κ 3% low and 37% (76 cases); Tauc gap 13% low and 23% (31 cases, and 1 with no value). Over amorphous materials of all sorts, they were 1% high and 2% for 50 bond lengths, and 1% high and 13% for 53 coordination numbers. No formation energy or thermal conductivity was compared.", "properties": {"density": {"bar": "met", "least_change_taken_as_resolved": "12%"}, "Young's modulus": {"bar": "missed, with an error in a change of 21% (23% among films), against a bar of 11% and 64% for predicting no change", "least_change_taken_as_resolved": "26%"}, "refractive index": {"bar": "missed, with an error in a change of 4.1% among films, against a bar of 3.5% and 19% for predicting no change", "least_change_taken_as_resolved": "7%"}, "dielectric constant κ": {"bar": "missed, with an error in a change of 37% (45% among films), against a bar of 15% and 90% for predicting no change", "least_change_taken_as_resolved": "57%"}, "mean bond length": {"bar": "missed, with an error in a change of 2.7% among films, against a bar of 2% and 22% for predicting no change", "least_change_taken_as_resolved": "4%"}, "mean coordination number": {"bar": "missed, with an error in a change of 13% (15% among films), against a bar of 10% and 69% for predicting no change", "least_change_taken_as_resolved": "17%"}}}, "atoms_in_the_cell": {"In": 10, "O": 57, "Si": 9, "Zn": 24}, "density_g_per_cm3": 5.051, "youngs_modulus_gpa": 73.556, "mean_coordination": 4.326, "mean_bond_length_angstrom": 1.954, "formation_energy_ev_per_atom": -1.973, "bulk_modulus_gpa": 77.809, "shear_modulus_gpa": 27.396, "failures": [], "structure_from_the_learned_potential": {"cubic_cell_side_angstrom": 10.903, "positions_angstrom": {"In": [[6.131, 3.838, 3.522], [7.379, 10.169, 8.112], [6.738, 2.942, 8.201], [9.864, 3.581, 3.039], [4.031, 2.323, 5.709], [6.384, 7.085, 3.489], [8.273, 1.784, 5.393], [0.907, 4.897, 10.871], [1.31, 7.886, 5.695], [8.708, 6.283, 1.18]], "O": [[4.455, 7.03, 2.838], [0.875, 10.5, 4.064], [7.373, 1.118, 9.134], [7.697, 7.884, 2.176], [0.92, 8.061, 7.692], [10.619, 5.511, 9.188], [2.071, 5.665, 1.511], [3.508, 2.71, 10.811], [2.076, 8.83, 1.797], [3.622, 9.948, 10.874], [6.735, 10.73, 2.801], [4.668, 2.552, 7.709], [10.78, 0.506, 6.317], [4.121, 10.49, 3.418], [6.56, 5.504, 4.803], [2.326, 0.429, 8.548], [0.9, 4.326, 3.786], [9.113, 10.871, 4.237], [0.975, 9.393, 10.341], [7.301, 0.15, 6.26], [9.83, 1.058, 9.877], [1.958, 1.867, 5.32], [2.659, 2.45, 2.525], [4.981, 1.38, 1.607], [8.722, 3.805, 8.7], [8.92, 9.016, 8.717], [7.947, 2.67, 3.492], [0.711, 6.993, 3.836], [6.332, 8.497, 5.077], [3.064, 8.693, 5.078], [3.571, 8.421, 8.807], [5.096, 5.893, 7.815], [9.523, 5.331, 4.398], [4.452, 5.952, 10.421], [0.573, 2.938, 7.374], [1.671, 0.476, 0.948], [0.79, 5.792, 6.048], [4.069, 0.185, 6.149], [8.331, 10.357, 0.264], [10.247, 8.894, 5.606], [10.054, 4.662, 1.26], [10.196, 2.615, 5.09], [7.931, 2.012, 0.69], [5.813, 8.439, 10.563], [7.322, 3.392, 6.279], [8.059, 6.083, 9.975], [2.354, 4.972, 9.051], [6.074, 3.929, 9.846], [8.838, 6.19, 7.392], [4.594, 3.987, 1.982], [10.34, 1.642, 2.318], [5.372, 10.238, 8.753], [0.756, 2.907, 10.308], [10.272, 7.55, 0.744], [5.431, 1.81, 4.139], [4.125, 4.224, 4.802], [7.162, 5.001, 1.961]], "Si": [[3.887, 2.585, 1.462], [10.467, 10.389, 5.042], [8.317, 0.929, 10.452], [4.611, 9.192, 9.798], [2.071, 9.849, 0.536], [0.229, 5.591, 4.528], [9.037, 5.412, 8.834], [5.299, 0.611, 3.009], [0.495, 2.037, 6.034]], "Zn": [[9.883, 7.958, 7.454], [2.735, 4.346, 3.256], [7.485, 9.88, 4.586], [6.148, 6.086, 9.549], [9.923, 9.001, 10.423], [5.039, 5.363, 6.083], [10.885, 1.542, 0.527], [7.006, 3.716, 0.56], [2.184, 1.63, 9.94], [4.107, 4.099, 9.543], [1.287, 1.118, 2.846], [4.007, 6.038, 1.291], [3.436, 6.553, 8.792], [6.971, 9.186, 0.992], [4.827, 9.417, 5.663], [8.217, 5.144, 5.857], [4.139, 0.667, 8.061], [2.606, 10.728, 4.935], [1.008, 4.888, 7.713], [0.885, 7.273, 1.893], [1.785, 9.502, 8.55], [3.466, 8.621, 3.103], [10.304, 2.675, 8.885], [8.392, 0.998, 2.405]]}}, "structure_relaxed_by_dft": {"cubic_cell_side_angstrom": 10.847, "positions_angstrom": {"In": [[6.083, 3.775, 3.536], [7.338, 10.105, 8.09], [6.662, 2.904, 8.133], [9.71, 3.603, 2.97], [3.943, 2.302, 5.61], [6.469, 6.932, 3.401], [8.186, 1.712, 5.348], [0.914, 4.908, 10.83], [1.295, 7.808, 5.712], [8.684, 6.323, 1.124]], "O": [[4.48, 6.839, 2.888], [0.892, 10.363, 4.067], [7.359, 1.119, 9.083], [7.754, 7.924, 2.188], [0.907, 7.999, 7.708], [10.547, 5.481, 9.144], [2.135, 5.611, 1.531], [3.529, 2.619, 10.647], [2.197, 8.689, 1.75], [3.593, 10.052, 10.818], [6.711, 10.629, 2.772], [4.578, 2.552, 7.622], [10.698, 0.475, 6.282], [4.142, 10.302, 3.464], [6.511, 5.427, 4.804], [2.267, 0.451, 8.371], [0.829, 4.26, 3.75], [9.084, 10.775, 4.181], [0.964, 9.527, 10.362], [7.259, 0.053, 6.204], [9.801, 1.081, 9.885], [1.861, 1.857, 5.166], [2.74, 2.577, 2.464], [4.868, 1.174, 1.549], [8.657, 3.787, 8.592], [8.869, 8.979, 8.744], [7.87, 2.619, 3.462], [0.73, 6.937, 3.826], [6.335, 8.354, 4.999], [3.097, 8.526, 5.127], [3.512, 8.422, 8.862], [4.993, 5.932, 7.718], [9.423, 5.338, 4.359], [4.442, 5.97, 10.327], [0.635, 2.86, 7.379], [1.69, 0.47, 1.225], [0.763, 5.719, 6.02], [4.052, 0.175, 6.081], [8.316, 10.402, 0.374], [10.16, 8.794, 5.606], [10.029, 4.716, 1.244], [10.06, 2.645, 5.152], [7.838, 2.112, 0.688], [5.754, 8.474, 10.637], [7.214, 3.318, 6.207], [7.998, 6.083, 9.901], [2.322, 4.962, 9.019], [6.04, 3.966, 9.726], [8.762, 6.169, 7.337], [4.905, 3.781, 1.726], [10.308, 1.688, 2.342], [5.348, 10.193, 8.724], [0.758, 2.915, 10.289], [10.29, 7.531, 0.685], [5.363, 1.751, 4.081], [4.06, 4.205, 4.684], [7.185, 5.09, 2.034]], "Si": [[3.929, 2.494, 1.354], [10.414, 10.28, 5.018], [8.272, 1.008, 10.437], [4.576, 9.208, 9.817], [2.097, 9.868, 0.632], [0.193, 5.539, 4.497], [8.97, 5.388, 8.773], [5.254, 0.525, 2.983], [0.447, 2.014, 6.008]], "Zn": [[9.807, 7.92, 7.46], [2.657, 4.431, 3.168], [7.52, 9.704, 4.522], [6.114, 6.061, 9.401], [9.883, 9.079, 10.442], [4.95, 5.385, 5.985], [0.119, 1.456, 0.568], [6.739, 3.769, 0.635], [2.136, 1.772, 9.627], [4.082, 4.098, 9.456], [1.307, 1.301, 3.027], [4.053, 6.071, 1.242], [3.363, 6.569, 8.741], [6.892, 9.266, 1.112], [4.882, 9.371, 5.566], [8.156, 5.063, 5.84], [4.118, 0.641, 7.989], [2.593, 10.536, 4.933], [0.968, 4.833, 7.683], [0.892, 7.254, 1.9], [1.743, 9.473, 8.553], [3.487, 8.434, 3.151], [10.228, 2.683, 8.877], [8.391, 0.961, 2.353]]}}, "run_times": ["melt and quench on the learned potential PET-MAD-S 1.6 (with VASP's single points, to correct its pressure), 6 runs (95 to 100 atoms): 2,210 to 4,477 s each on 16 vCPUs (AMD EPYC, Intel Xeon).", "r²SCAN+rVV10 relaxation in VASP, 6 runs (95 to 100 atoms): 1,037 to 9,899 s each on 16 vCPUs (AMD EPYC, Intel Xeon).", "r²SCAN response to a field in VASP, 4 runs (95 to 100 atoms): 2,991 to 3,423 s each on 16 vCPUs (AMD EPYC).", "r²SCAN+rVV10 force constants in VASP, 4 runs (95 to 100 atoms): 1,398 to 2,316 s each on 16 vCPUs (AMD EPYC).", "r²SCAN+rVV10 elastic constants in VASP, 6 runs (95 to 100 atoms): 1,638 to 3,689 s each on 16 vCPUs (AMD EPYC, Intel Xeon).", "HSE06 levels in VASP, 4 runs (95 to 100 atoms): 172 to 433 s each on 16 vCPUs (AMD EPYC, Intel Xeon).", "r²SCAN optical spectrum in VASP, 4 runs (95 to 100 atoms): 1,035 to 2,886 s each on 16 vCPUs (AMD EPYC, Intel Xeon)."]}